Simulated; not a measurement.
{"formula": "PrRuSi2", "space_group": "P2_1/m", "property": "Raman spectrum", "method": {"name": "harmonic modes at Γ, from force constants by perturbation theory in r²SCAN", "program": "Our DFT code, with our own scripts for the modes and their symmetries", "known_error": "In our tests on 8 metals, half of 23 measured Raman lines were met within 2.1%, but three were 13 to 15% off."}, "notes": ["Only a few kinds of bond are examined in naming a mode's motion, so it may also stretch others.", "The lines' areas aren't calculated.", "The k-points can move a metal's low modes far: in our tests a denser mesh raised one by half in one metal, and made a large imaginary one real in another.", "Our tests of these vibrations against measurement had no crystal with a partly filled 4f shell in the core.", "The remaining notes are on the crystal's structure and ground state.", "Pr is calculated as trivalent, with its 4f electrons held in the core, so their moment and levels are left out. Its PAW file is pslibrary's, regenerated with an added f projector that was set by agreement with VASP."], "caution": "Some of these results are doubtful; see the notes after them.", "values": {"lines_allowed_by_symmetry": 12, "strongest_line_cm-1": null, "strongest_line_percent_of_area": null, "strongest_line_efficiency_1e-9_per_cm_per_sr": null, "total_efficiency_1e-9_per_cm_per_sr": null, "lines": [{"frequency_cm-1": 96, "symmetry": "Ag", "kinetic_energy_and_motion": "Pr 94%"}, {"frequency_cm-1": 107, "symmetry": "Bg", "kinetic_energy_and_motion": "Pr 98%"}, {"frequency_cm-1": 142, "symmetry": "Ag", "kinetic_energy_and_motion": "Pr 97%"}, {"frequency_cm-1": 177, "symmetry": "Bg", "kinetic_energy_and_motion": "Ru 91%"}, {"frequency_cm-1": 186, "symmetry": "Ag", "kinetic_energy_and_motion": "Ru 85%"}, {"frequency_cm-1": 207, "symmetry": "Ag", "kinetic_energy_and_motion": "Ru 78%, Si 20%"}, {"frequency_cm-1": 220, "symmetry": "Ag", "kinetic_energy_and_motion": "Si 71%, Ru 24%"}, {"frequency_cm-1": 287, "symmetry": "Ag", "kinetic_energy_and_motion": "Si 99%"}, {"frequency_cm-1": 291, "symmetry": "Bg", "kinetic_energy_and_motion": "Si 97%"}, {"frequency_cm-1": 364, "symmetry": "Ag", "kinetic_energy_and_motion": "Si 94%; stretches Ru–Si"}, {"frequency_cm-1": 416, "symmetry": "Bg", "kinetic_energy_and_motion": "Si 93%; stretches Ru–Si"}, {"frequency_cm-1": 421, "symmetry": "Ag", "kinetic_energy_and_motion": "Si 93%; stretches Ru–Si"}], "optical_modes_by_where_symmetry_allows_them": {"Raman": "8Ag + 4Bg", "infrared": "3Au + 6Bu"}}, "structure": {"cell": {"a": 4.494, "b": 4.101, "c": 8.317, "beta": 102.31}, "sites": [["Pr", "2e", 0.09, 0.25, 0.2015], ["Ru", "2e", 0.3804, 0.25, 0.6114], ["Si", "2e", 0.4624, 0.25, 0.9072], ["Si", "2e", 0.8307, 0.25, 0.5066]], "relaxed_in": "r²SCAN", "starting_structure": "a measured one from the Crystallography Open Database"}, "ground_state": {"method": "r²SCAN", "program": "our DFT code", "energy_above_hull_meV_per_atom": 0, "magnetic_order_without_4f_moments": "none"}, "notes_on_the_results": {"notes": ["In r²SCAN the crystal has no gap, so any laser would be in resonance.", "A separate calculation of its harmonic spectrum, by frozen waves, found no imaginary mode at its own wavevectors.", "The remaining notes are on the crystal's structure and ground state.", "Learned potentials relaxed some other structures of this formula and put them higher, and DFT didn't calculate them, so one may still be lower."]}, "run_times": {"this_property": ["Our DFT code, r²SCAN DFPT Γ-point phonons with their ground state (8 atoms, 594 k-points): 13 min on 16 vCPUs (Intel Xeon)."]}}